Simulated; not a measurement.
{"formula": "TlAlTe2", "space_group": "I4/mcm", "property": "relaxed structure and formation energy", "method": {"name": "r²SCAN+rVV10", "program": "our DFT code"}, "notes": ["A learned potential took the relaxation's first steps, and DFT finished it. No distortion of lower symmetry was looked for, except any that an order of spins or orbitals brings, so the crystal may be unstable against one.", "The values with spin–orbit coupling rest on a further run, with no atom moved. All the others leave it out. In our tests on six compounds, our DFT code and VASP differed by 0.01 eV per atom on average in the coupling's effect on the formation energy.", "The hull is built from a list of measured and predicted phases of these elements, in the same method. Most of those were relaxed by a learned potential and then loosely by DFT, which in a few left the potential's cell as it was.", "Without spin–orbit coupling, which lowers free atoms of Tl, Pb, Bi and Po, the cohesive energy is too high.", "The formation energy is relative to hcp Tl, fcc Al and trigonal Te.", "Our list of phases has no other structure of this formula, so none was compared.", "Without spin–orbit coupling, a narrow gap in r²SCAN+rVV10 of a compound of Sb, Te, Hg or Tl can be too wide as well as too narrow.", "With spin–orbit coupling a gap in r²SCAN+rVV10 is usually too narrow, so it needn't be nearer the real one than the gap without."], "values": {"formation_energy_eV_per_atom": -0.55, "energy_above_hull_meV_per_atom": 0, "cohesive_energy_eV_per_atom": 3.33, "band_gap_eV": 0.88, "gap_is_direct": true, "least_direct_gap_eV": 0.88, "density_g_per_cm3": 6.52, "volume_Å3_per_atom": 30.97, "magnetic_order": "none", "formation_energy_with_spin_orbit_eV_per_atom": -0.507, "band_gap_with_spin_orbit_eV": 0.67, "least_direct_gap_with_spin_orbit_eV": 0.68, "dimensions_of_bonding": 3, "is_polar": false, "nearest_neighbours_Å": {"Al–Te": 2.64, "Tl–Tl": 3.41}, "neighbours": {"Tl": "2 Tl at 3.41 Å and 8 Te at 3.60 Å", "Al": "4 Te at 2.64 Å [AlTe₄ tetrahedron, angles 100 to 115°]", "Te": "2 Al at 2.64 Å (80° apart) and 4 Tl at 3.60 Å"}, "shortest_distances_of_other_pairs_Å": {"Al–Al": 3.41}, "lowest_mixture_of_other_formulas": [{"formula": "Al2Te3", "space_group": "P2_1/c", "share_of_atoms": 0.625, "formation_energy_eV_per_atom": -0.526, "structure_is_from": "the Materials Project"}, {"formula": "Tl2Te", "space_group": "C2/c", "share_of_atoms": 0.375, "formation_energy_eV_per_atom": -0.342, "structure_is_from": "the Materials Project"}], "energy_above_that_mixture_meV_per_atom": -93}, "structure": {"cell": {"a": 8.528, "c": 6.812}, "sites": [["Tl", "4a", 0, 0, 0.25], ["Al", "4b", 0, 0.5, 0.25], ["Te", "8h", 0.1676, 0.6676, 0]], "relaxed_in": "r²SCAN+rVV10", "before_relaxation": {"source": "a calculated one, made by putting other elements into a structure from the Materials Project or the Crystallography Open Database and relaxing it with the learned potential PET-OMat", "space_group": "I4/mcm", "cell": {"a": 8.691, "c": 6.915}, "sites": [["Tl", "4a", 0, 0, 0.25], ["Al", "4b", 0, 0.5, 0.25], ["Te", "8h", 0.1655, 0.6655, 0]]}}, "notes_on_the_results": {"notes": ["Through its 8 Te, Tl shares faces with 2 Tl, edges with 4 Tl and 4 Al, and corners with 8 Tl and 8 Al. Through its 4 Te, Al shares edges with 4 Tl and 2 Al, and corners with 8 Tl.", "The relaxed crystal is itself among the listed phases, one built by analogy with a form of TlGaTe₂.", "No moments survive from a start with parallel spins.", "The band gap is direct, at the zone-boundary point k = (1, 0, 0). Here k is in the reciprocal axes of the conventional cell."], "on_the_method": {"known_error": "On compounds with a large volume per atom in our tests, it missed measured formation enthalpies by 0.06 eV per atom and volumes by 1.7% on average. Its competing phases and elements may have used any of our builds. Put on one zero, their energies agreed within 0.13 meV per atom in nine of ten, but about one magnetic run in fifty ended in another state."}}, "run_times": {"relaxation_and_ground_state": ["Our DFT code, r²SCAN+rVV10 single point, 2 runs (8 atoms): 3 s (45 k-points) and 5 s (32 k-points, spin-polarised) on 4 vCPUs (AMD EPYC).", "Our DFT code, r²SCAN+rVV10 relaxation, 2 runs (8 atoms): 8 s (192 k-points, 3 steps) and 11 s (96 k-points, 7 steps) on 4 vCPUs (Intel Xeon 6975P-C).", "Our DFT code, r²SCAN+rVV10 single point with band energies, 2 runs (8 atoms, 96 k-points): 4 s (bands at 8 k-points) and 9 s (bands at 59 k-points) on 4 vCPUs (Intel Xeon 6975P-C).", "Our DFT code, r²SCAN+rVV10+SOC single point with band energies, 2 runs (8 atoms, 45 k-points): 8 s (bands at 9 k-points) and 30 s (with a search for the band edges over many further k-points) on 4 vCPUs.", "Together these used 5.2 vCPU-minutes."]}}